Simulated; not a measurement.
{"formula": "Sc2NiIrAl4", "space_group": "Amm2", "property": "optical response and colour of a metal", "method": {"name": "r²SCAN", "program": "dft", "known_error": "In our tests on 21 metals, its reflectance near 633 nm missed the measured one by 4 percentage points in the median, but by 19 to 28 in copper, TiN and AuAl₂, and in an earlier test by 38 in VN."}, "notes": ["The spectrum is that of independent particles, without local fields or spin–orbit coupling. The free electrons' damping isn't calculated, but taken as 0.1 eV. The transitions between bands are smeared by 0.1 eV, and their lifetimes, which would smooth peaks and dips, are left out.", "A reflectance is a flat surface's at normal incidence, and the colour is that of its mirror reflection in daylight. They and ε are means over polarisations. The film is free-standing and has that mean ε, and the sunlight is AM1.5G. The sphere is far smaller than the wavelength, and a value for a range is a mean over photon energy.", "The lowest plasmon is taken as the first energy at which ε₁ rises through zero with an ε₂ under 2, or under 5 if that zero is sharp. The strongest peak of energy loss can lie far higher. Over 8 eV ε₁ often grazes zero, so the plasmon can be many eV wide, and another zero could have counted. Its energy hasn't been tested against measurement."], "values": {"unscreened_plasma_energy_of_free_electrons_eV": 3.97, "least_unscreened_plasma_energy_over_polarisations_eV": 3.2, "polarisation_of_plasmon_and_onset": "along b", "lowest_plasmon_eV": 16.73, "interband_onset_eV": null, "reflectance_percent": {"450 nm": 48, "550 nm": 51, "633 nm": 54, "650 nm": 55}, "permittivity_at_633_nm": {"ε1": -1.6, "ε2": 17}, "interband_ε2": {"0.5 eV": 53, "0.75 eV": 31, "1 eV": 30, "1.25 eV": 27, "1.5 eV": 26, "2 eV": 17, "3 eV": 13, "5 eV": 9.7}, "plasmonic_quality_−ε1/ε2_at_633_nm": 0.09, "colour_CIELAB": {"L*": 77, "a*": 1, "b*": 4, "C*": 4}, "sunlight_absorbed_by_an_opaque_piece_percent": 43, "daylight_through_a_10_nm_film_percent": 27, "width_of_hyperbolic_range_eV": 0.0, "absorption_of_a_small_sphere_in_water_um2_per_um3": {"400 to 700 nm": 18, "700 to 1350 nm": 5.3}, "mean_interband_ε2_from_800_to_2500_nm": 31}, "structure": {"cell": {"a": 6.84, "b": 4.047, "c": 9.549}, "sites": [["Sc", "2a", 0, 0, 0], ["Sc", "2b", 0.5, 0, 0.137], ["Ni", "2a", 0, 0, 0.276], ["Ir", "2b", 0.5, 0, 0.8544], ["Al", "4c", 0.191, 0, 0.7125], ["Al", "4c", 0.2945, 0, 0.4183]], "relaxed_in": "r²SCAN", "starting_structure": "a calculated one from the Open Quantum Materials Database"}, "ground_state": {"method": "r²SCAN", "program": "dft", "energy_above_hull_meV_per_atom": 40, "magnetic_order": "none"}, "notes_on_the_results": {"notes": ["The free electrons' plasma energy is 3.97 eV (3.2 along a, 4.8 along b and 3.8 along c). The plasmon is given for light polarised along b, where the crystal conducts best. That polarisation's ε₁ first rises through zero at 2.68 eV, but with an ε₂ of 9.1 that is too damped to count as a plasmon. The lowest zero that is sharp, or has little loss, is the plasmon at 16.73 eV.", "Up to 8 eV, the mean ε₂ of the transitions between bands has a local peak of 11 at 4.4 eV. For light polarised along b, the ε₂ of the transitions between bands is already over 1 at 0.3 eV, the lowest energy that is looked at, so no onset is given. A clear window, in which it stays under 1 just above the plasmon, is looked for only where the plasmon lies under 5 eV.", "At 633 nm, by axis, ε is −0.93 + 20i along a, −5.1 + 14i along b and 1.4 + 19i along c. Depending on the polarisation, it reflects 54% along a, 56% along b and 51% along c, a contrast of 5 points.", "The absorption of a small sphere of it in water has no strong, clear peak between 0.5 and 5 eV, but rises to 50 μm² per μm³ by 5 eV. The sphere's plasmon needs ε₁ near −3.5 and a small ε₂.", "From 2.69 eV to 5.13 eV, ε₁ is negative for one polarisation and positive for another, and that is the widest of several such stretches. But to count as hyperbolic it has to be larger in size than ε₂ in both, and no such range is 0.05 eV wide. Within that stretch it comes nearest at 3.63 eV, where ε is −2.8 + 10i along a, 1.6 + 9.2i along b and 2.1 + 7.7i along c."]}, "run_times": {"this_property": ["r²SCAN single point with independent-particle optics (8 atoms, 540 k-points, 270-point k-mesh for the optics, 96 bands, k·p interpolation between the k-points): 48 s on 4 vCPUs (AMD EPYC)."]}}